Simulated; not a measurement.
{"property": "binding of a point defect to a dislocation", "host": "Si", "host_structure": "diamond-cubic", "dislocation": "perfect screw dislocation", "burgers_vector": "1/2⟨110⟩, 3.85 Å long", "line": "⟨110⟩", "form": "glide set, reconstructed with a double period, which in r²SCAN lies 0.08 eV/Å above the lowest form found", "defect": "Ti in place of Si", "series": ["Substitutes for Si, and its vacancy, at the perfect screw dislocation (glide set) in Si, by defect", "Ti in place of Si at the dislocations of Si, by dislocation", "Substitutional Ti at the perfect screw dislocation (glide set) in diamond-cubic elements, by host"], "definition": "The defect's energy in the perfect crystal less that at its best place found at the core, each over the same cell without it, so that a positive value means attraction. The defect is defined by the atoms added and removed, and may take any shape. The main value has the Fermi level at the middle of each method's own gap, and on each side the charge that HSE06 makes stable there, among those found. The cores' own bands keep their filling.", "cell": "A periodic cell of 576 atoms, 15.4 Å long along the line, has two straight dislocations of opposite sign. Each lies 19 Å from the nearest other, and the cell was strained to cancel its mean stress, except along the line. They were begun undissociated, and the cell is too small for widely split partials. One dislocation takes the defect.", "method": "Plane-wave PAW DFT in our DFT code, at 0 K, with no vibrations or spin–orbit coupling. Every run has a cutoff of 330 eV (the middle of its fade, and below the program's default for many elements) and Gaussian smearing of 0.01 eV. r²SCAN relaxed the structures, at its own lattice. The values in HSE06 and a dielectric-dependent r²SCAN hybrid (8.5% exact exchange, which is 1/ε∞ in r²SCAN) are single points on those. Each supercell's energy follows our DFT code's search for lower electronic states, magnetic ones included. The reference is a perfect supercell of 576 atoms with the same length along the line. Forces are under 0.02 eV/Å, at the k-point (¼, ¼, ¼). Charged cells have Kumagai and Oba's correction, with r²SCAN's static permittivity (a mean of 11.7), and the two cells are aligned by the potential at the atoms farthest from the cores. A charge counts only where our own test finds its carriers bound to the defect, and not spread through the cell or along a core. A carrier that only a hybrid's own relaxation would trap is missed.", "search": "At the core the learned potential PET-MAD made 63 relaxations, from unlike sites and from random leaps. At each charge of the main search another learned potential relaxed 43 starts. DFT relaxed 15 structures: the lowest of those and some sites picked for their strain or bonding, and at other charges its own lowest and some with a bond opened. The perfect crystal was searched likewise, with 11 in DFT.", "known_errors": "This kind of calculation missed its small check against measurements. In Si, r²SCAN binds neutral O 44% and neutral B 90% more strongly than measured, and neutral Au 53% more weakly, though measurements average over sites. A weaker check of sites, mostly against images of nitride alloys, passed with 9 of 10: in eight cases in GaN, AlN and diamond (four from one experiment) r²SCAN puts the solute on the observed side of the core, as its size alone would, and in GaN it picks the dislocation that gathers more Al, but not the one that gathers more Mg. Binding energies in other hosts, and the charge levels, are unchecked. In 15 repeats, a cell with 1.8 times the atoms changed r²SCAN's binding by 0.025 eV (3%) on average, and by up to 0.08 eV (20%) for a charged dopant in GaAs. In 5, a longer line changed it by 0.016 eV (1%) on average. In 29 random cases, two searches from different seeds, one twice as wide and neither with exchanges of atoms, gave main values within 0.05 eV in 25. For a vacancy and an interstitial in SiC they differed by 0.6 and 0.7 eV (19 and 66%). In 6 cases the energy at some charge differed by over 0.1 eV, so the other charges and the levels are less sure. On 67 bindings in 14 semiconductors, r²SCAN in VASP differed by 0.024 eV (2%) on average, and at most by 0.18 eV (43%), for Cu in InP. That leaves out five in which VASP ended in another spin state, and those in which it gave no value. In 58 tests of r²SCAN, PBEsol and RPBE on small cells, these settings gave forces within 0.5% of those at 600 eV with the default cores.", "charge": {"at_the_core": 0, "in_the_perfect_crystal": 0}, "binding_energy_eV": {"r²SCAN": 1.32, "HSE06": 1.33, "dielectric-dependent r²SCAN hybrid": 1.29}, "agreement": "All find attraction. They span 0.04 eV, or 3% of their mean size.", "by_charge": {"+2": {"r²SCAN at the core": "leaves holes in a band", "r²SCAN in the perfect crystal": "9 Si at 2.50–3.06 Å, 0.0 μB, and metastable, as freeing carriers to a band gains 0.60 eV"}, "+1": {"r²SCAN at the core": "not calculated", "r²SCAN in the perfect crystal": "9 Si at 2.50–2.96 Å, 1.0 μB, and metastable, as freeing carriers to a band gains 0.52 eV"}, "0": {"r²SCAN at the core": "5 Si at 2.44–2.78 Å, 0.0 μB", "r²SCAN in the perfect crystal": "4 Si at 2.50 Å, 0.0 μB", "binding_eV": {"r²SCAN": 1.32, "HSE06": 1.33}}, "−1": {"r²SCAN at the core": "5 Si at 2.44–2.76 Å, 1.0 μB", "r²SCAN in the perfect crystal": "4 Si at 2.49 Å, 1.0 μB", "binding_eV": {"r²SCAN": 1.54, "HSE06": 1.45}}, "−2": {"r²SCAN at the core": "leaves electrons in a band", "r²SCAN in the perfect crystal": "leaves electrons in a band"}}, "charge_levels": {"about": "Transitions between the charges that count, in eV above the perfect crystal's valence edge, so with no shallow, hydrogen-like ones. HSE06 has only the charges that r²SCAN makes stable in or near its gap, at the core or in the crystal. The core's are given only within the window in which the clean core stays neutral, as judged by the clean array's bands and by opening a bond to trap two carriers.", "r²SCAN": {"crystal's_gap": 0.77, "in_the_perfect_crystal": "none found", "window": [0.21, 0.57], "at_the_core": "none found", "binding_eV_with_the_Fermi_level_at_the_window's_ends": [1.32, 1.33]}, "HSE06": {"crystal's_gap": 1.15, "in_the_perfect_crystal": {"0/−1": 0.96}, "window": [0.22, 0.95], "at_the_core": {"0/−1": 0.84}, "binding_eV_with_the_Fermi_level_at_the_window's_ends": [1.33, 1.44]}}, "by_place": {"about": "r²SCAN's binding at each unlike place that it relaxed, with the charge 0 there and in the perfect crystal.", "columns": ["x from the core's middle (Å)", "y", "the clean site's volume (% over the crystal's)", "nearest atoms", "binding (eV)"], "rows": [[0.0, -0.9, 4.5, "5 Si at 2.44–2.78 Å", 1.32], [3.0, 2.3, 1.9, "5 Si at 2.49–2.83 Å", 1.31], [0.8, 0.3, 4.7, "5 Si at 2.44–2.80 Å", 1.29], [0.2, -2.6, 4.9, "5 Si at 2.46–2.88 Å", 0.91], [-3.4, 0.5, -3.7, "5 Si at 2.38–2.68 Å", 0.71], [-9.3, -9.8, 0.1, "4 Si at 2.50 Å", 0.03, "between the dislocations"]]}, "structures_in_r²SCAN": {"about": "Of the main states. Atoms are given in Å from the guest, with z along the line, and at the core y normal to {111}. The crystal's nearest neighbours are 2.36 Å apart. A Löwdin charge depends on its basis, and suits only a comparison of the two places.", "clean_core": {"period_ang": 7.7, "in_7.70_ang_of_line": {"rings_of_3_4_5_or_7_atoms": {"5": 4, "7": 8}, "atoms_without_their_four_usual_neighbours": {}}, "shortest_and_longest_bonds_ang": {"Si–Si": [2.29, 2.52]}, "least_and_greatest_bond_angle_deg": [92, 126]}, "at_the_core": {"ang_from_the_core's_middle": 0.9, "clean_site's_Voronoi_volume_percent_over_the_crystal's": 4.5, "clean_site's_neighbours": {"Si": 4}, "electron's_potential_energy_at_the_clean_site_over_the_far_atoms'_eV": -0.15, "nearest_atoms": "5 Si at 2.44–2.78 Å", "ang_off_its_site": 0.89, "host_atoms_that_moved_over_0.3_bonds": 0, "Lowdin_charge_e": 0.78, "moment_added_to_the_cell_muB": 0.0, "atoms": ["Ti 0.00 0.00 0.00", "Si -0.50 1.41 -1.93", "Si 0.66 -1.86 -1.50", "Si 0.82 0.44 2.43", "Si 2.42 1.07 -0.48", "Si -2.65 0.53 -0.62", "Si 0.68 -1.91 2.46", "Si 1.77 -2.69 0.54", "Si -2.71 -1.82 -0.09", "Si -1.56 -2.60 1.97", "Si -1.57 -2.66 -1.91", "Si -0.67 3.70 -1.39", "Si -0.83 1.43 3.69", "Si 3.94 0.45 1.22"]}, "in_the_perfect_crystal": {"nearest_atoms": "4 Si at 2.50 Å", "ang_off_its_site": 0.01, "host_atoms_that_moved_over_0.3_bonds": 0, "Lowdin_charge_e": 0.92, "moment_added_to_the_cell_muB": 0.0, "relaxation_volume_from_the_cell's_pressure_ang3": 9.2, "atoms": ["Ti 0.00 0.00 0.00", "Si 1.19 -0.84 -2.03", "Si 1.19 -0.84 2.04", "Si -2.36 -0.84 0.00", "Si 0.01 2.50 0.00", "Si 0.00 0.00 -3.87", "Si 0.00 0.00 3.88", "Si -3.36 0.00 -1.94", "Si -1.12 3.17 -1.94", "Si -3.36 0.00 1.95", "Si -1.12 3.17 1.95", "Si 2.25 3.17 0.00", "Si -2.24 -3.18 0.00", "Si 3.37 0.00 -1.94", "Si 1.13 -3.18 -1.94", "Si 3.37 0.00 1.94", "Si 1.13 -3.18 1.94"]}}, "run_times": ["r²SCAN relaxation of the host alone in the dipole's cell, with a search for lower electronic states, in our DFT code (576 atoms): 301 s on 32 vCPUs (AMD EPYC).", "a search of a defect's sites and shapes, with the learned potential PET-MAD, 2 runs (576 atoms): 237 to 289 s each on 16 vCPUs (AMD EPYC, Intel Xeon).", "r²SCAN relaxation of the defect in the dipole's cell, with a search for lower electronic states, in our DFT code, 15 runs (576 atoms): 46 to 130 s each on one H100.", "relaxations with a learned potential, and not DFT, 9 runs (576 atoms): 5 to 13 s each on one shared H100.", "HSE06 single point of the defect in the dipole's cell, with a search for lower electronic states, in our DFT code, 2 runs (576 atoms): 79 to 109 s each on one H100.", "HSE06 single point of the host alone in the dipole's cell, with a search for lower electronic states, in our DFT code (576 atoms): 44 s on one H200.", "r²SCAN relaxation of carriers that the clean core traps, in the dipole's cell, with a search for lower electronic states, in our DFT code, 2 runs (576 atoms): 362 to 719 s each on 32 vCPUs (AMD EPYC).", "dielectric-dependent r²SCAN hybrid single point of the defect in the dipole's cell, with a search for lower electronic states, in our DFT code (576 atoms): 98 s on one H100.", "dielectric-dependent r²SCAN hybrid single point of the host alone in the dipole's cell, with a search for lower electronic states, in our DFT code (576 atoms): 59 s on one H200.", "r²SCAN relaxation of the host alone in the perfect supercell, with a search for lower electronic states, in our DFT code (576 atoms): 321 s on 32 vCPUs (AMD EPYC).", "r²SCAN relaxation of the defect in the perfect supercell, with a search for lower electronic states, in our DFT code, 11 runs (576 atoms): 46 to 107 s each on one H100.", "HSE06 single point of the defect in the perfect supercell, with a search for lower electronic states, in our DFT code, 3 runs (576 atoms): 70 to 234 s each on one H100.", "HSE06 single point of the host alone in the perfect supercell, with a search for lower electronic states, in our DFT code (576 atoms): 47 s on one H100.", "dielectric-dependent r²SCAN hybrid single point of the defect in the perfect supercell, with a search for lower electronic states, in our DFT code (576 atoms): 84 s on one H100.", "dielectric-dependent r²SCAN hybrid single point of the host alone in the perfect supercell, with a search for lower electronic states, in our DFT code (576 atoms): 56 s on one H200."]}